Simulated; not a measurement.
{"formula": "Nd2Co2Al", "space_group": "Immm", "property": "electric field gradients and quadrupole couplings", "method": {"name": "r²SCAN", "program": "our DFT code", "known_error": "In our tests on 74 crystals, none a known magnet or with a U, 83 quadrupole couplings lay typically 10% from the measured ones, but small ones can be far off, and in four salts with nearly degenerate d orbitals Fe's Mössbauer splittings were mostly 1.6 to 3 times too large."}, "notes": ["The gradients are for atoms at rest. Vzz is the tensor's principal value of largest size. A coupling is the size of eQVzz/h, for the isotope's tabulated quadrupole moment Q (Stone, IAEA, INDC(NDS)-0833, 2021).", "The gradients are those of the magnetic state, whose order, uneven filling of the orbitals or slight distortion can give a site a gradient or an asymmetry that the structure's symmetry forbids. Where it makes a site's atoms differ, the largest is given. An NQR line leaves out the hyperfine field of that order, which would split it.", "In our tests on five metals of lanthanides with 4f in the core, each relaxed in both codes, our DFT code's and VASP's gradients at atoms other than the lanthanide and Pt differed by up to a quarter, and small ones and their asymmetries by more.", "Any hyperfine field from the 4f moments of Nd is left out.", "The remaining notes are on the crystal's structure and ground state.", "Nd is calculated as trivalent, with its 4f electrons held in the core, so their moment and levels are left out. Its PAW file is pslibrary's, regenerated with an added f projector that was set by agreement with VASP.", "r²SCAN puts the magnetic metals Cr, Fe and Co too low in energy beside many of their compounds, so one that has been made can seem unstable, most of all where that element is among its competing phases.", "r²SCAN can give a metal moments that are too large, or that the real one lacks, and can choose the wrong order."], "caution": "Some of these results are doubtful; see the notes after them.", "values": {"sites": {"Nd": {"Vzz_1e21_V_per_m2": null}, "Co": {"Vzz_1e21_V_per_m2": -3.29, "asymmetry": 0.5, "isotope": "59Co", "quadrupole_coupling_size_MHz": 33.4, "highest_NQR_line_MHz": 6.98}, "Al": {"Vzz_1e21_V_per_m2": 2.03, "asymmetry": 0.6, "Vzz_axis": "along c", "isotope": "27Al", "quadrupole_coupling_size_MHz": 7.2, "highest_NQR_line_MHz": 2.03}}}, "structure": {"cell": {"a": 4.292, "b": 5.156, "c": 9.285}, "sites": [["Nd", "4i", 0, 0, 0.3069], ["Co", "4g", 0, 0.2666, 0], ["Al", "2b", 0, 0.5, 0.5]], "relaxed_in": "r²SCAN", "starting_structure": "a calculated one from the Materials Project"}, "ground_state": {"method": "r²SCAN", "program": "our DFT code", "energy_above_hull_meV_per_atom": 76, "magnetic_order_without_4f_moments": "ferromagnetic"}, "repeats": [{"of": "a calculation of field gradients", "report": ["Where the record gives no value, any figure that this repeat has for it isn't a value either.", "Electric field gradients at Al, by VASP in r²SCAN, for the crystal at rest. Vzz is the tensor's principal value of largest size, in 10²¹ V/m², and η its asymmetry. C_Q is the size of eQVzz/h, for ²⁷Al, which has spin 5/2 and Q = +146.6 mb. Every atom is held where it was in our DFT code's calculation of the field gradients.", "Al: Vzz = +2.04 along c and η = 0.52, so ²⁷Al has C_Q = 7.23 MHz and its highest NQR line at 2.07 MHz.", "Vzz at other sites: Nd −15.3 (with η = 0.96, so of unsure sign), Co −3.13. Vzz at Nd is unsure, since the 4f electrons are frozen as a round shell, which leaves out their own gradient.", "In our tests in r²SCAN, gradients of over 10²¹ V/m² differed between the two codes by 2.5% in the median, and by 14% or more at one site in ten.", "The f projector that our DFT code uses for Nd was set by agreement with VASP, so the two codes aren't wholly independent here.", "The number of sites follows from the structure, which the repeat holds, so it isn't checked."]}], "notes_on_the_results": {"notes": ["In 10²¹ V/m², Vzz comes out as −14.6 (asymmetry 0.98) at Nd. That isn't given as a value, since the 4f electrons are frozen as a round shell, which leaves out their own gradient.", "By Löwdin's projections, Al's p orbital along the axis of Vzz holds 0.84 electrons, and the two across it 0.88 each on average. These counts move charge from anions to cations, so they compare only between sites with like neighbours, and to about 0.03 electron. In our tests an imbalance of under 0.2 electron followed the gradient poorly.", "At Co, a coarser mesh of k-points may change the gradient by up to a quarter, or by 0.04 × 10²¹ V/m² where it is small.", "Where the asymmetry is near 1, Vzz's sign and axis say little."]}, "run_times": {"this_property": ["Our DFT code, r²SCAN single point with electric field gradients, 2 runs (5 atoms, spin-polarised): 30 s (2,000 k-points) and 53 s (4,000 k-points) on 16 vCPUs (AMD EPYC).", "Our DFT code, r²SCAN single point (5 atoms, 864 k-points, spin-polarised): 59 s on 4 vCPUs (AMD EPYC).", "Together these used 26 vCPU-minutes."]}}